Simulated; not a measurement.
{"formula": "K3SiSe3", "space_group": "C2/m", "property": "orbital make-up of the electronic states", "method": {"name": "r²SCAN+rVV10, with Löwdin's projections of the states", "program": "our DFT code", "known_error": "In our tests on 61 crystals, our DFT code and VASP agreed within 0.05 eV on a centre and 1 point on a share nine times in ten, but another choice of orbitals often changes a share by 10 to 60% of itself, and typically moves a centre by 0.1 eV, or by 0.3 for an early metal's d and 0.7 for a metal's p."}, "notes": ["Our DFT code projects the states on free atoms' orbitals, made orthogonal by Löwdin's method, and our own script averages over energy, so counts and shares are approximate.", "A shell's centre is the mean energy of the middle 80% of its filled states, over all its element's atoms, and its marks are the means around their 10% and 90% points. Its count includes its share of the bonds, so a formally empty shell has one too.", "Energies are from the valence-band top, and states are counted down to −17 eV. A shell may have gaps between its marks, so its centre is a mean and needn't be a level. Weight in a distant band can pull a mark far out, and the centre too.", "The shares of the highest filled and the lowest empty state are means over any states that are degenerate with them. Those within 0.3 eV can differ, since a flatter band nearby can outweigh that state.", "These states are calculated without spin–orbit coupling, which would split Se 4p.", "The remaining notes are on the crystal's structure and ground state.", "The gap in r²SCAN+rVV10 is typically 20 to 30% too narrow, by our tests."], "caution": "Some of these results are doubtful; see the notes after them.", "structure": {"cell": {"a": 8.934, "b": 12.675, "c": 8.303, "beta": 116.54}, "sites": [["K", "4e", 0.25, 0.25, 0], ["K", "4h", 0, 0.1645, 0.5], ["K", "4i", 0.2846, 0, 0.3179], ["Si", "4i", 0.3871, 0, 0.852], ["Se", "4i", 0.1369, 0, 0.8672], ["Se", "8j", 0.0961, 0.3526, 0.297]], "relaxed_in": "r²SCAN+rVV10", "starting_structure": "a calculated one, made by putting other elements into a structure from the Materials Project or the Crystallography Open Database and relaxing it with the learned potential PET-OMat"}, "values": {"filled_shells": {"K 3p": {"electrons_per_atom": 6.0, "centre_eV": -13.39, "lower_mark_eV": -13.6, "upper_mark_eV": -13.1}, "Si 3p": {"electrons_per_atom": 2.4, "centre_eV": null, "lower_mark_eV": null, "upper_mark_eV": -1.7}, "Se 4p": {"electrons_per_atom": 5.0, "centre_eV": -1.41, "lower_mark_eV": -3.8, "upper_mark_eV": -0.4}}, "shares_within_0.3_eV_of_the_valence_band_top_percent": {"Se 4p": 85, "Si 3p": 8, "the rest": 7}, "shares_within_0.3_eV_of_the_conduction_band_bottom_percent": {"Se 4p": 19, "Si 3p": 7, "the rest": 74}, "shares_of_the_highest_filled_state_percent": {"Se 4p": 78, "Si 3p": 13, "the rest": 8}, "shares_of_the_lowest_empty_state_percent": {"Si 3p": 11, "Se 4p": 5, "the rest": 84}}, "ground_state": {"method": "r²SCAN+rVV10", "program": "our DFT code", "energy_above_hull_meV_per_atom": 0, "magnetic_order": "none"}, "notes_on_the_results": {"notes": ["Part of Si 3p lies far down, among the s bands, which pull its lower mark down to −11.8 eV, and can pull its centre too, which comes out at −4.74 eV, so neither is given as a value.", "The highest energy at which K 3p holds most of the states is −13.18 eV, and the next band begins 0.15 eV above that.", "The rest of the states lies in shells that aren't named, such as most elements' outer s, or in no orbital, as between the atoms. At the conduction-band bottom it is so large that the named shells are a poor description. Most metals' empty p shells aren't projected on, so their neighbours' counts and shares take in part of that weight.", "The remaining notes are on the crystal's structure and ground state.", "Learned potentials relaxed some other structures of this formula and put them higher, and DFT didn't calculate them, so one may still be lower."]}, "run_times": {"this_property": ["Our DFT code, r²SCAN+rVV10 single point with density of states (14 atoms, 4×4×4 k-mesh, 8×8×8 k-mesh for the density of states): 31 s on 16 vCPUs (AMD EPYC)."]}}